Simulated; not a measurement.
{"formula": "ZrO(SO4)", "space_group": "C2/c", "property": "effective masses", "method": {"name": "r²SCAN without spin–orbit coupling or phonons, as the bare bands' conductivity masses, averaged over each edge's carriers at 300 K", "program": "The DFT code and BoltzTraP2 26.3.1", "known_error": "We have no test on bands as narrow as its holes', whose masses depend strongly on the functional, and whose real carriers often hop as small polarons, while in our tests the electrons' masses of 12 semiconductors were 8% off HSE06's."}, "notes": ["A carrier's mass is the harmonic mean over directions.", "The distance to the next band is the least at one k-point, among the states within 0.1 eV of the edge.", "Values are capped at 50 mₑ. A heavier mass is only rough, and the interpolation's noise can make it far too light.", "Coordinates of k are in the reciprocal axes of the conventional cell.", "The remaining notes are on the crystal's structure and ground state.", "The gap in r²SCAN is typically 20 to 30% too narrow, by our tests."], "caution": "The crystal's structure or ground state is in some doubt; see the notes after the results.", "structure": {"cell": {"a": 5.377, "b": 14.482, "c": 9.941, "beta": 91.56}, "sites": [["Zr", "4c", 0.25, 0.25, 0], ["Zr", "4e", 0, 0.0835, 0.25], ["S", "8f", 0.2475, 0.392, 0.4292], ["O", "8f", 0.0009, 0.3497, 0.0845], ["O", "8f", 0.0637, 0.1815, 0.5899], ["O", "8f", 0.2114, 0.1686, 0.1597], ["O", "8f", 0.2209, 0.0672, 0.4347], ["O", "8f", 0.2268, 0.0372, 0.6733]], "relaxed_in": "r²SCAN", "starting_structure": "a calculated one from the Open Quantum Materials Database"}, "values": {"electron_mass_mₑ": 3.0, "electron_masses_by_direction_mₑ": {"along a": 1.0, "along b": 36, "normal to the ab plane": "over 50"}, "electron_density_of_states_mass_mₑ": 7.4, "effective_density_of_conduction_states_at_300_K_per_cm3": 5e+20, "conduction_bottom_at": "Γ", "distance_to_the_next_conduction_band_eV": 0.0, "hole_mass_mₑ": 5.4, "hole_masses_by_direction_mₑ": {"along [10−1]": 1.9, "along b": 34, "at 28° from the normal to the bc plane": "over 50"}, "hole_density_of_states_mass_mₑ": 9.4, "effective_density_of_valence_states_at_300_K_per_cm3": 7.2e+20, "valence_top_at": "zone-boundary point k = (0, 1, 0)", "distance_to_the_next_valence_band_eV": 0.02}, "ground_state": {"method": "r²SCAN", "program": "dft", "energy_above_hull_meV_per_atom": 15, "magnetic_order": "none"}, "notes_on_the_results": {"notes": ["Electrons, whose edge lies at Γ: 1.04 mₑ along a, 35.6 along b and 51 normal to the ab plane, with a harmonic mean of 2.98. Their density-of-states mass, with all bands and valleys, is 7.38 mₑ. At the edge's own wavevector, the next band lies 0.01 eV higher. Among the states within 0.1 eV of the edge, that vertical distance falls to zero.", "Holes, whose edge lies at the zone-boundary point k = (0, 1, 0): 1.94 mₑ along [10−1], 34.5 along b and 100 at 28° from the normal to the bc plane, with a harmonic mean of 5.41. Their density-of-states mass, with all bands and valleys, is 9.36 mₑ. At the edge's own wavevector, the next band lies 0.18 eV lower. Among the states within 0.1 eV of the edge, that vertical distance falls to about 0.02 eV.", "The remaining notes are on the crystal's structure and ground state.", "Another structure of this formula, one built by analogy with a form of TiSO₅, in space group Pnma, lies 10 meV per atom below the crystal."]}, "run_times": {"this_property": ["r²SCAN single point with band energies, 5 runs (28 atoms, 30 k-points): from 11 s (bands at 47 k-points) to 36 s (bands at 320 k-points) on 16 vCPUs (AMD EPYC), summing to 2.0 min.", "BoltzTraP2, band interpolation and Boltzmann transport (28 atoms, 8 bands, 558 irreducible k-points): 4 s on 4 vCPUs (AMD EPYC).", "Together these used 33 vCPU-minutes."]}}